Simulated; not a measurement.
{"formula": "In2AlF5", "space_group": "C2/c", "property": "orbital make-up of the electronic states", "method": {"name": "r²SCAN+rVV10, with Löwdin's projections of the states", "program": "our DFT code", "known_error": "In our tests on 61 crystals, our DFT code and VASP agreed within 0.05 eV on a centre and 1 point on a share nine times in ten, but another choice of orbitals often changes a share by 10 to 60% of itself, and typically moves a centre by 0.1 eV, or by 0.3 for an early metal's d and 0.7 for a metal's p."}, "notes": ["Our DFT code projects the states on free atoms' orbitals, made orthogonal by Löwdin's method, and our own script averages over energy, so counts and shares are approximate.", "A shell's centre is the mean energy of the middle 80% of its filled states, over all its element's atoms, and its marks are the means around their 10% and 90% points. Its count includes its share of the bonds, so a formally empty shell has one too.", "What a shell has below the lowest energy that is counted, as in the 2s bands of N, O and F, is left out, so its count can be short.", "Energies are from the valence-band top, and states are counted down to −12 eV, or −17 for In 5s. A shell may have gaps between its marks, so its centre is a mean and needn't be a level. Weight in a distant band can pull a mark far out, and the centre too.", "The shares of the highest filled and the lowest empty state are means over any states that are degenerate with them. Those within 0.3 eV can differ, since a flatter band nearby can outweigh that state.", "The rest of the states lies in shells that aren't named, such as most elements' outer s, or in no orbital, as between the atoms.", "These states are calculated without spin–orbit coupling, which would split In 5p.", "The remaining notes are on the crystal's structure and ground state.", "The gap of a halide in r²SCAN+rVV10 is typically 25 to 35% too narrow, by our tests."], "structure": {"cell": {"a": 13.664, "b": 4.985, "c": 7.039, "beta": 94.39}, "sites": [["In", "8f", 0.1706, 0.4692, 0.3216], ["Al", "4a", 0, 0, 0], ["F", "4e", 0, 0.1287, 0.25], ["F", "8f", 0.0632, 0.2993, 0.5812], ["F", "8f", 0.1155, 0.1574, 0.9757]], "relaxed_in": "r²SCAN+rVV10", "starting_structure": "a calculated one from the Alexandria database"}, "values": {"filled_shells": {"In 5s": {"electrons_per_atom": 1.6, "centre_eV": -2.33, "lower_mark_eV": -7.0, "upper_mark_eV": -0.3}, "In 5p": {"electrons_per_atom": 0.7, "centre_eV": -4.04, "lower_mark_eV": -6.9, "upper_mark_eV": -0.9}, "Al 3p": {"electrons_per_atom": 0.5, "centre_eV": -6.79, "lower_mark_eV": -8.1, "upper_mark_eV": -4.3}, "F 2p": {"electrons_per_atom": 5.6, "centre_eV": -5.52, "lower_mark_eV": -7.5, "upper_mark_eV": -4.1}}, "shares_within_0.3_eV_of_the_valence_band_top_percent": {"In 5s": 75, "F 2p": 13, "In 5p": 10, "Al 3p": 1, "the rest": 2}, "shares_within_0.3_eV_of_the_conduction_band_bottom_percent": {"In 5p": 77, "F 2p": 8, "In 5s": 5, "the rest": 8}, "shares_of_the_highest_filled_state_percent": {"In 5s": 79, "F 2p": 12, "In 5p": 7, "Al 3p": 1, "the rest": 1}, "shares_of_the_lowest_empty_state_percent": {"In 5p": 80, "F 2p": 8, "In 5s": 3, "the rest": 9}}, "ground_state": {"method": "r²SCAN+rVV10", "program": "our DFT code", "energy_above_hull_meV_per_atom": 42, "magnetic_order": "none"}, "run_times": {"this_property": ["Our DFT code, r²SCAN+rVV10 single point with density of states (16 atoms, 144 k-points, 1,152-point k-mesh for the density of states): 38 s on 16 vCPUs (AMD EPYC)."]}}